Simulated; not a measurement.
{"property": "segregation of a dopant, solute or vacancy to a planar fault", "host": "Al", "host_structure": "fcc", "fault": "coherent twin boundary on (1 1 1)", "guest": "Rh on a site of Al", "series": ["Guests on sites of Al at the coherent twin boundary on (1 1 1) in fcc Al"], "definition": "A segregation energy is that of the cell with the guest at a site, less that with it at the reference, 9.2 Å from the fault's middle. A negative one means that the fault binds the guest.", "method": "r²SCAN in VASP 6.6.1, with plane waves and PAW, in a fixed periodic cell of 192 sites, in which the faults lie 18 Å apart and the guest 9.8 Å from its images. The learned potential PET-MAD, which knows no charge, relaxed 15 starts, with the guest or its neighbours pushed off each site. r²SCAN relaxed every atom, from each ideal site, with no shake to break a start's symmetry. It took the PAW files Al and Rh_pv, and our own optimiser moved the atoms. Any Bader charges are critic2's, on VASP's grid, and any moments are within the PAW spheres. The plane waves had a cutoff of 350 eV, with Gaussian smearing of 0.2 eV, and energies are taken to zero width. It was relaxed on 4×4×1 k-points, and its energy is on 10×10×2. Each final structure was run with and without spin, on the coarser mesh, and the lower state kept. PBEsol and RPBE repeated the main sites as single points on r²SCAN's structures, at 350 and 350 eV. The structures were scaled by 1.007 for PBEsol and 1.018 for RPBE, which brings the pure host to that functional's own volume. There is no spin–orbit coupling, and no vibration or temperature. Neighbours are listed out to 3.44 Å, or to 1.22 times the nearest one's distance if that is more. The clean fault's and the perfect crystal's values are from smaller cells, with their own meshes and cutoffs.", "known_errors": "No segregation energy has been checked directly. The changes that they imply in an intrinsic fault's energy missed their check against four measured alloys of Cu and Ag, with 5 to 10% of solute: all fell, as measured, but the median error was 75% (8 mJ/m²), and the three of Cu fell too far. Wider or longer cells, or denser k-meshes, moved the energies of ten substitutional solutes in nonmagnetic elemental metals by 0.005 eV (5%) on average, and at most by 0.02. Larger cells weren't tried in compounds. A search with three times the starts and no symmetry changed one of 13 cases drawn at random, none of them an interstitial, by over 0.01 eV. That was Ni in TiN, by 0.06, which can leave its site in several directions. A metal's expansion is an estimate, corrected by the finer mesh's stress and a guessed stiffness, and can differ by 0.05 Å from its relaxed structure's. Any checks and tests that are quoted were made in another program, our DFT code, on like cells. On six nonmagnetic solutes in metals, the two programs' segregation energies differed on average by 0.005 eV (6%) in r²SCAN, and 0.006 (9%) in PBEsol and RPBE.", "segregation_energy_on_the_site_nearest_the_fault's_middle_eV": {"r2SCAN": 0.015, "PBEsol": 0.024, "RPBE": 0.025}, "agreement": "The methods agree on the sign. They span 0.01, or 47% of their mean size.", "lowest_site_near_the_fault": {"height_ang": -4.62, "segregation_energy_eV": {"r2SCAN": -0.021, "PBEsol": -0.023, "RPBE": -0.022}}, "sites": [{"height_ang": 0.0, "segregation_energy_eV": {"r2SCAN": 0.015, "PBEsol": 0.024, "RPBE": 0.025}, "r2SCAN": {"without_the_guest": {"stacking": "hexagonal", "neighbours_ang": "6 Al at 2.821, 6 Al at 2.838"}, "neighbours_ang": "12 Al at 2.760", "move_off_the_site_ang": 0.0, "bader_charge_e": -2.8, "segregation_on_the_coarser_mesh_eV": -0.026}}, {"height_ang": -2.32, "segregation_energy_eV": {"r2SCAN": 0.149, "PBEsol": 0.144, "RPBE": 0.138}, "r2SCAN": {"without_the_guest": {"stacking": "cubic", "neighbours_ang": "9 Al at 2.820, 3 Al at 2.838"}, "neighbours_ang": "3 Al at 2.699, 6 Al at 2.756, 3 Al at 2.827", "move_off_the_site_ang": 0.07, "bader_charge_e": -2.8, "segregation_on_the_coarser_mesh_eV": 0.091}}, {"height_ang": -4.62, "segregation_energy_eV": {"r2SCAN": -0.021, "PBEsol": -0.023, "RPBE": -0.022}, "r2SCAN": {"without_the_guest": {"stacking": "cubic", "neighbours_ang": "9 Al at 2.820, 3 Al at 2.824"}, "neighbours_ang": "3 Al at 2.738, 6 Al at 2.757, 3 Al at 2.764", "move_off_the_site_ang": 0.02, "bader_charge_e": -2.8, "segregation_on_the_coarser_mesh_eV": -0.063}}, {"height_ang": -6.93, "segregation_energy_eV": {"r2SCAN": 0.013}, "r2SCAN": {"without_the_guest": {"stacking": "cubic", "neighbours_ang": "12 Al at 2.822"}, "neighbours_ang": "6 Al at 2.752, 6 Al at 2.758", "move_off_the_site_ang": 0.01, "bader_charge_e": -2.8, "segregation_on_the_coarser_mesh_eV": -0.003}}, {"height_ang": -9.24, "role": "the reference", "stands_at_eV": 0.0, "r2SCAN": {"without_the_guest": {"stacking": "cubic", "neighbours_ang": "12 Al at 2.821"}, "neighbours_ang": "6 Al at 2.752, 6 Al at 2.760", "move_off_the_site_ang": 0.0, "bader_charge_e": -2.8}}], "change_in_the_fault's_energy_for_each_percent_of_those_sites_mJ_per_m2": {"about": "It's an estimate for dilute guests spread at random, with no segregation. One part sums the energies on the 5 atomic planes of Al nearest the fault, and is uncertain by about 1.5, from the reference alone. The other is from the clean fault's energies in our DFT code under biaxial strains of ±2%, as each per cent changes the lattice by −0.139%, taken as alike along all axes.", "r2SCAN": 6.2, "its_parts": {"from_the_sites": 6.3, "from_the_lattice": -0.1}}, "relaxation_volume_at_the_reference_from_the_cell's_pressure_r2SCAN_ang3": -6.6, "clean_fault_r2SCAN": {"energy_mJ_per_m2": 64.7, "expansion_along_the_normal_ang": 0.02, "volume_for_each_site_ang3": 15.91}, "perfect_crystal_r2SCAN": {"space_group": "Fm-3m (225)", "unstrained_cell_to_which_the_indices_refer": {"a_ang": 3.989, "b_ang": 3.989, "c_ang": 3.989, "alpha": 90.0, "beta": 90.0, "gamma": 90.0}, "bulk_modulus_at_fixed_shape_and_sites_GPa": 93}, "structures_r2SCAN": {"about": "The atoms are those nearest the guest, in Å from it, with z along the fault's normal.", "cell_ang": [[8.462, -4.885, 0.0], [0.0, 9.771, 0.0], [0.0, 0.0, 36.941]], "at_a_height_of_0.0_ang": ["Rh 0.000 0.000 0.000", "Al -1.380 0.797 -2.251", "Al -1.380 0.797 2.251", "Al 0.000 -1.593 -2.251", "Al 0.000 -1.593 2.251", "Al 1.380 0.797 -2.251", "Al 1.380 0.797 2.251", "Al 1.364 2.402 0.000", "Al 2.762 -0.019 0.000", "Al -1.398 -2.382 0.000", "Al 1.398 -2.382 0.000", "Al -2.762 -0.019 0.000", "Al -1.364 2.402 0.000", "Al -2.849 -1.645 -2.316", "Al -2.849 -1.645 2.316", "Al 2.849 -1.645 -2.316", "Al 2.849 -1.645 2.316", "Al 0.000 3.290 -2.316", "Al 0.000 3.290 2.316", "Al -1.406 -0.812 -4.574", "Al -1.406 -0.812 4.574", "Al 0.000 1.623 -4.574", "Al 0.000 1.623 4.574", "Al 1.406 -0.812 -4.574", "Al 1.406 -0.812 4.574", "Al 4.203 0.800 -2.294", "Al 4.203 0.800 2.294", "Al -2.794 3.240 -2.294", "Al -2.794 3.240 2.294", "Al -1.409 -4.040 -2.294"], "at_the_reference": ["Rh 0.000 0.000 0.000", "Al 1.379 0.796 -2.245", "Al -1.379 -0.796 2.245", "Al 1.379 -0.796 2.245", "Al 0.000 -1.593 -2.245", "Al 0.000 1.593 2.245", "Al -1.379 0.796 -2.245", "Al 1.380 2.390 0.000", "Al 2.760 0.000 0.000", "Al -1.380 -2.390 0.000", "Al 1.380 -2.390 0.000", "Al -2.760 0.000 0.000", "Al -1.380 2.390 0.000", "Al 2.848 1.644 2.299", "Al -2.848 -1.644 -2.299", "Al 0.000 -3.289 2.299", "Al 2.848 -1.644 -2.299", "Al -2.848 1.644 2.299", "Al 0.000 3.289 -2.299", "Al 1.407 0.813 4.565", "Al -1.407 -0.813 -4.565", "Al 0.000 -1.625 4.565", "Al 1.407 -0.813 -4.565", "Al -1.407 0.813 4.565", "Al 0.000 1.625 -4.565", "Al -4.204 -0.801 2.283", "Al 2.796 3.240 -2.283", "Al -2.796 -3.240 2.283", "Al 4.204 0.801 -2.283", "Al -1.408 -4.041 -2.283"]}, "run_times": ["r²SCAN relaxation of the perfect crystal, in VASP (1 atoms): 258 s on 16 vCPUs (AMD EPYC).", "r²SCAN relaxation of a fault, with single points of it and of the perfect crystal, in VASP (16 atoms): 1,008 s on 32 vCPUs (AMD EPYC).", "a search of a guest's sites and forms on the learned potential PET-MAD (192 atoms): 73 s on 16 vCPUs (Intel Xeon).", "r²SCAN runs of the wide cell without a guest, in VASP, 2 runs (192 atoms): 2,626 to 6,340 s each on 32 vCPUs (AMD EPYC).", "r²SCAN relaxation and single point of a guest at one site, in VASP, 5 runs (192 atoms): 7,369 to 10,887 s each on 32 vCPUs (AMD EPYC).", "PBEsol search for the perfect crystal's volume, in VASP (1 atoms): 50 s on 16 vCPUs (AMD EPYC).", "PBEsol single points on r²SCAN's structures, in VASP, 4 runs (192 atoms): 1,743 to 4,090 s each on 32 vCPUs (AMD EPYC).", "RPBE search for the perfect crystal's volume, in VASP (1 atoms): 55 s on 16 vCPUs (AMD EPYC).", "RPBE single points on r²SCAN's structures, in VASP, 4 runs (192 atoms): 3,364 to 4,604 s each on 32 vCPUs (AMD EPYC, Intel Xeon)."]}